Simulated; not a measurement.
{"formula": "CaRhZnSi2", "space_group": "I-4m2", "property": "orbital make-up of the electronic states", "method": {"name": "r²SCAN, with Löwdin's projections of the states", "program": "our DFT code", "known_error": "In our tests on 61 crystals, our DFT code and VASP agreed within 0.05 eV on a centre and 1 point on a share nine times in ten, but another choice of orbitals often changes a share by 10 to 60% of itself, and typically moves a centre by 0.1 eV, or by 0.3 for an early metal's d and 0.7 for a metal's p."}, "notes": ["Our DFT code projects the states on free atoms' orbitals, made orthogonal by Löwdin's method, and our own script averages over energy, so counts and shares are approximate.", "A shell's centre is the mean energy of the middle 80% of its filled states, over all its element's atoms, and its marks are the means around their 10% and 90% points. Its count includes its share of the bonds, so a formally empty shell has one too.", "In our tests against measurement (in arXiv:1505.05245 and arXiv:2007.11150), r²SCAN put the d states of Zn and Cd 1.6 to 3.2 eV too high.", "Energies are from the Fermi level, and states are counted down to −12 eV, or −17 for Zn 3d and Si 3p. A shell may have gaps between its marks, so its centre is a mean and needn't be a level. Weight in a distant band can pull a mark far out, and the centre too.", "Densities of states are of both spins, and are converged to about 5%, except beside narrow peaks and in dips. Those at the Fermi level are averaged over about 0.1 eV, so beside a steep edge they take in its tail.", "The rest of the states lies in shells that aren't named, such as most elements' outer s, or in no orbital, as between the atoms. Most metals' empty p shells aren't projected on, so their neighbours' counts and shares take in part of that weight.", "The empty d shell of Ca is projected on for the shares, and not for the counts.", "The d shell of Ca is wide enough to take in part of the neighbours' states, so its weight at the Fermi level can be too high."], "values": {"filled_shells": {"Rh 4d": {"electrons_per_atom": 8.6, "centre_eV": -2.83, "lower_mark_eV": -4.8, "upper_mark_eV": -0.9}, "Zn 3d": {"electrons_per_atom": 9.9, "centre_eV": -7.83, "lower_mark_eV": -8.3, "upper_mark_eV": -7.3}, "Si 3p": {"electrons_per_atom": 3.4, "centre_eV": -3.41, "lower_mark_eV": -7.0, "upper_mark_eV": -0.7}}, "states_at_the_fermi_level_per_eV_per_atom": 0.5, "mean_states_per_eV_per_atom_in_ranges_from_the_fermi_level": {"−1.5 to 0 eV": 0.57, "−0.3 to 0 eV": 0.5, "0 to 0.3 eV": 0.46, "0 to 1.5 eV": 0.29}, "shares_at_the_fermi_level_percent": {"Si 3p": 35, "Rh 4d": 33, "Ca 3d": 16, "Zn 3d": 1, "the rest": 15}, "states_at_the_fermi_level_per_eV_per_atom_of_its_element": {"Ca 3d": 0.4, "Rh 4d": 0.83, "Zn 3d": 0.026, "Si 3p": 0.44}}, "structure": {"cell": {"a": 4.068, "c": 10.192}, "sites": [["Ca", "2a", 0, 0, 0], ["Rh", "2c", 0, 0.5, 0.25], ["Zn", "2d", 0, 0.5, 0.75], ["Si", "4e", 0, 0, 0.3824]], "relaxed_in": "r²SCAN", "starting_structure": "a calculated one from the Open Quantum Materials Database"}, "ground_state": {"method": "r²SCAN", "program": "our DFT code", "energy_above_hull_meV_per_atom": 61, "magnetic_order": "none"}, "notes_on_the_results": {"notes": ["Within 1.5 eV of the Fermi level the density of states, per eV and atom and averaged over about 0.1 eV, is highest (0.90) at −1.30 eV. It stays above half of that from −1.58 to −0.68 eV, which reaches beyond those 1.5 eV. Within 1.5 eV of the Fermi level it is lowest (0.20) at the upper end of that range."]}, "run_times": {"this_property": ["Our DFT code, r²SCAN single point with density of states, 2 runs (5 atoms, 9×9×9 k-mesh, 17×17×17 k-mesh for the density of states): 46 to 49 s each on 4 vCPUs (AMD EPYC).", "Of these, the runs added for the analysis of the shells (methods run: r²SCAN) used 3.1 vCPU-minutes.", "Of these, the runs added for the analysis of the Fermi level (methods run: r²SCAN) used 3.3 vCPU-minutes.", "A calculation may also rest on runs that weren't added for it."]}}